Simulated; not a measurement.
{"formula": "V2O3F3", "space_group": "P1", "property": "effective masses", "method": {"name": "r²SCAN+U without spin–orbit coupling or phonons, as the bare bands' conductivity masses, averaged over each edge's carriers at 300 K", "program": "The DFT code and BoltzTraP2 26.3.1"}, "notes": ["A carrier's mass is the harmonic mean over directions.", "The distance to the next band is the least at one k-point, among the states within 0.1 eV of the edge.", "The moments are held in their order, which a real crystal may have lost at 300 K. Another order, even of nearly the same energy, can halve or double a heavy mass.", "Values are capped at 50 mₑ. A heavier mass is only rough, and the interpolation's noise can make it far too light.", "These masses can depend strongly on the U, and with the same U two codes differed by a quarter in one of our tests. Real carriers in such a crystal may hop as small polarons, which are left out.", "The remaining notes are on the crystal's structure and ground state.", "Another structure of this formula is level with the crystal within the error of learned potentials' estimate, and it wasn't calculated. The estimate rests on a structure that a learned potential relaxed, and DFT didn't.", "r²SCAN+U can choose the wrong magnetic order, or give one to a crystal that really has none.", "A U can give moments to a compound with one d electron that really has none, as it does the metal SrVO₃, and VO₂, whose ions really pair."], "caution": "Some of these results are doubtful; see the notes after them.", "values": {"electron_mass_mₑ": 8.7, "electron_masses_by_direction_mₑ": {"at 3° from [1−10]": 5.0, "at 8° from [11−1]": 9.1, "at 27° from [110]": 31}, "electron_density_of_states_mass_mₑ": 8.1, "effective_density_of_conduction_states_at_300_K_per_cm3": 5.7e+20, "distance_to_the_next_conduction_band_of_its_spin_eV": 0.01, "hole_mass_mₑ": "over 50", "hole_masses_by_direction_mₑ": {"along b": 34, "at 32° from the normal to the bc plane": "over 50", "at 15° from [10−1]": "over 50"}, "hole_density_of_states_mass_mₑ": 19, "effective_density_of_valence_states_at_300_K_per_cm3": 2.1e+21, "distance_to_the_next_valence_band_of_its_spin_eV": 0.11}, "structure": {"cell": {"a": 5.119, "b": 5.248, "c": 12.581, "alpha": 88.72, "beta": 90, "gamma": 61.38}, "sites": [["V", "1a", 0, 0, 0], ["V", "1a", 0.04, 0.9098, 0.4892], ["V", "1a", 0.3174, 0.3083, 0.6552], ["V", "1a", 0.3402, 0.3004, 0.1614], ["V", "1a", 0.641, 0.678, 0.8205], ["V", "1a", 0.7172, 0.5924, 0.3279], ["O", "1a", 0.0875, 0.439, 0.2547], ["O", "1a", 0.1673, 0.0968, 0.0905], ["O", "1a", 0.2781, 0.6387, 0.5655], ["O", "1a", 0.4175, 0.7632, 0.9202], ["O", "1a", 0.465, 0.9462, 0.7325], ["O", "1a", 0.657, 0.1439, 0.0402], ["O", "1a", 0.7862, 0.3059, 0.3977], ["O", "1a", 0.8512, 0.7709, 0.4291], ["O", "1a", 0.9949, 0.4732, 0.7076], ["F", "1a", 0.1211, 0.6199, 0.0575], ["F", "1a", 0.234, 0.1551, 0.5317], ["F", "1a", 0.3019, 0.8379, 0.3706], ["F", "1a", 0.5303, 0.4121, 0.7612], ["F", "1a", 0.5577, 0.5035, 0.201], ["F", "1a", 0.6203, 0.9645, 0.2356], ["F", "1a", 0.7651, 0.1098, 0.5915], ["F", "1a", 0.8975, 0.8073, 0.8717], ["F", "1a", 0.9504, 0.2814, 0.8982]], "relaxed_in": "r²SCAN+U (U = 1 eV on V)", "starting_structure": "a calculated one from the Alexandria database"}, "ground_state": {"method": "r²SCAN+U", "program": "dft", "energy_above_hull_meV_per_atom": 8, "magnetic_order": "antiferromagnetic"}, "notes_on_the_results": {"notes": ["Holes: 33.7 mₑ along b, 1000 at 32° from the normal to the bc plane and 2400 at 15° from [10−1], with a harmonic mean of 97. Their density-of-states mass, with all bands and valleys, is 19.1 mₑ. At the edge's own wavevector, the next band of its spin lies 0.14 eV lower. Among the states within 0.1 eV of the edge, that vertical distance falls to about 0.11 eV.", "The gap of these bands, 1.48 eV, is well under HSE06's, 2.82, but HSE06 can overstate the gaps of such compounds, so either may be the nearer.", "The magnetic cell is twice as large as the crystal's primitive cell. That folds the bands, so the next band can be the same one, brought from another wavevector."], "on_the_method": {"known_error": "We have no test on magnets or on bands as narrow as its electrons' and holes', whose masses depend strongly on the functional and the U, and whose real carriers often hop as small polarons."}}, "run_times": {"this_property": ["r²SCAN+U single point with band energies, 7 runs (48 atoms, 96 k-points, spin-polarised): from 87 s (bands at 2 k-points) to 10 min (bands at 271 k-points) on 16 vCPUs (Intel Xeon), summing to 38 min.", "BoltzTraP2, band interpolation and Boltzmann transport (48 atoms, 26 bands, 281 irreducible k-points): 4 s on 4 vCPUs (AMD EPYC).", "Together these used 10 vCPU-hours."]}}